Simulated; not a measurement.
{"formula": "CdC5ONH5Cl2", "space_group": "C2/c", "property": "band gap", "method": {"name": "HSE06, without phonons or spin–orbit coupling, but for the values that name the coupling", "program": "dft"}, "notes": ["HSE06's band edges were sought on its k-mesh, at points where the ground state's bands lie at or near their edges, and where its own levels pointed to a narrower gap. So a place that symmetry doesn't fix is usually taken from those bands, and is only rough.", "Coordinates of k are in the reciprocal axes of the conventional cell."], "values": {"band_gap_eV": 4.57, "gap_type": "indirect", "valence_top_at": "zone-boundary point k = (0, 1, 0)", "conduction_bottom_at": "near k = (0.56, 0.17, −0.56)", "least_direct_gap_eV": 4.62, "least_direct_gap_at": "near k = (0.36, 1, −0.38)", "band_gap_with_spin_orbit_eV": 4.57}, "structure": {"cell": {"a": 9.147, "b": 15.418, "c": 6.68, "beta": 127.26}, "sites": [["N", "4e", 0, 0.3679, 0.25], ["H", "4e", 0, 0.4339, 0.25], ["H", "8f", 0.0885, 0.2031, 0.6323], ["H", "8f", 0.0882, 0.3651, 0.6174], ["Cd", "4a", 0, 0, 0], ["C", "4e", 0, 0.1887, 0.25], ["C", "8f", 0.0478, 0.2367, 0.4633], ["C", "8f", 0.0486, 0.3252, 0.4585], ["O", "4e", 0, 0.105, 0.25], ["Cl", "8f", 0.2453, 0.0612, 0.9562]], "relaxed_in": "r²SCAN+rVV10", "starting_structure": "a measured one from the Crystallography Open Database"}, "ground_state": {"method": "r²SCAN+rVV10", "program": "dft", "energy_above_hull_meV_per_atom": 171, "band_gap_eV": 3.76, "magnetic_order": "none"}, "notes_on_the_results": {"notes": ["Spin–orbit coupling doesn't change the gap in r²SCAN on this structure, and so is taken not to change HSE06's."], "on_the_method": {"known_error": "In our tests on crystals other than halides to which it gave 4 to 6 eV, HSE06 missed 14 measured band gaps by 0.4 eV on average, nearly always too narrow, and 28 edges of absorption by as much, either way."}}, "run_times": {"this_property": ["HSE06 single point with band energies (30 atoms, 16 k-points, bands at 4 k-points): 27 s on 16 vCPUs (AMD EPYC).", "r²SCAN single point (30 atoms, 36 k-points): 16 s on 4 vCPUs (AMD EPYC).", "r²SCAN single point (30 atoms, 120 k-points): 14 s on 16 vCPUs (AMD EPYC).", "r²SCAN single point with band energies, 2 runs (30 atoms, 36 k-points): 11 s (bands at 31 k-points) and 15 s (bands at 64 k-points) on 16 vCPUs (AMD EPYC).", "r²SCAN+SOC single point with band energies (30 atoms, 36 k-points, with a search for the band edges over many further k-points): 18 s on 16 vCPUs (AMD EPYC).", "Together these used 24 vCPU-minutes.", "Of these, the runs added for a study of the band edges with spin–orbit coupling (methods run: r²SCAN, r²SCAN+SOC) used 17 vCPU-minutes.", "A calculation may also rest on runs that weren't added for it."]}}